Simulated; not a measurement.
{"formula": "Cs2PtC2", "space_group": "P-3m1", "property": "point defect", "of": {"defect": "C vacancy"}, "method": {"name": "DD-RSH-CAM supercell at one k-point, with the atoms held where r²SCAN left them after a search in PBEsol, and corrected for its size", "program": "VASP 6.6.1, with our DFT code for the band gap and the permittivities, and pydefect 0.10.1 for the correction"}, "notes": ["Charges from +2 to −2 were calculated, in a supercell of 50 atoms whose images lie 11.4 Å apart. There, at one mean-value k-point, away from Γ, VASP relaxed eight defect structures with PBEsol, and then, with r²SCAN, the best at each charge that the defect held. A relaxation stops, often at its first step in the second functional, once it is predicted to gain under 4 meV more in the first or 8 meV in the second, and that gain is counted. One that runs out of steps may have up to 50 meV left. The size correction (after Kumagai and Oba) uses a static permittivity of 7 to 27 by axis.", "Each charge's spin was chosen at a k-point that splits degenerate levels, and in PBEsol unless another came close there, so a higher one may be the true one.", "The remaining notes are on the crystal's structure and ground state.", "In an intermetallic compound, boride, carbide or silicide of a transition metal, the gap in r²SCAN can be too wide as well as too narrow.", "With spin–orbit coupling a gap in r²SCAN is usually too narrow, so it needn't be nearer the real one than the gap without."], "caution": "Some of these results are doubtful; see the notes after them.", "values": {"host_band_gap_eV": 2.55, "stable_charges": [2, 1, 0, -1], "transition_levels": [{"charges": "+2/+1", "above_valence_band_eV": 0.27, "below_conduction_band_eV": 2.28}, {"charges": "+1/0", "above_valence_band_eV": 1.14, "below_conduction_band_eV": 1.41}, {"charges": "0/-1", "above_valence_band_eV": 2.5, "below_conduction_band_eV": 0.05}]}, "structure": {"cell": {"a": 5.69, "c": 5.216}, "sites": [["Cs", "2d", "1/3", "2/3", 0.2757], ["Pt", "1a", 0, 0, 0], ["C", "2c", 0, 0, 0.3786]], "relaxed_in": "r²SCAN", "starting_structure": "a measured one from the Crystallography Open Database"}, "ground_state": {"method": "r²SCAN", "program": "our DFT code", "energy_above_hull_meV_per_atom": 0, "magnetic_order": "none"}, "notes_on_the_results": {"notes": ["VASP then ran DD-RSH-CAM on five of the defect's structures and on the perfect cell, with the atoms held. Those are the states that were stable in r²SCAN or might become so, and the hybrid hasn't tested any other charge. The valence-band top is the perfect cell's highest level, moved by r²SCAN's step from its k-point to the true top, and the gap of 2.6 eV is DD-RSH-CAM's by our DFT code. These values leave out spin–orbit coupling, which narrows the ground state's gap by 0.41 eV. DD-RSH-CAM's share of exact exchange falls from 100% at short range to 16% at long range, which is the inverse of the crystal's electronic permittivity, and is half way between at 0.4 Å. Where a band edge is made of d levels whose shell isn't full, DD-RSH-CAM's gap can be far too wide: by 1 to 3 eV in the monoxides from MnO to NiO (Liu et al., 2020, J. Phys.: Condens. Matter 32, 015502). In our tests it is 0.7 eV too wide in TiO₂, whose shell is empty, and in LiCoO₂, whose cobalt has no moment, it is 6.5 eV where HSE06 gives 4.2.", "As the Fermi level rises through the gap, the defect's charge goes from +2 to +1, then 0, then −1. (+2/+1) lies 0.27 eV above the valence-band top and 2.28 eV below the conduction-band bottom. (+1/0) lies 1.14 eV above the valence-band top and 1.41 eV below the conduction-band bottom. (0/−1) lies 2.50 eV above the valence-band top and 0.05 eV below the conduction-band bottom.", "Counting from the valence-band top, the study from r²SCAN's energies, in HSE06's gap of 1.9 eV, has (+2/+1) at 0.18 eV; (+1/0) at 0.81 eV; (0/−1) at 1.85 eV. That puts (+2/+1) 1.75 eV, (+1/0) 1.12 eV and (0/−1) 0.08 eV below HSE06's conduction-band bottom.", "At a charge of 0, with two unpaired electrons and 45% of the atoms' spin on one C, its nearest C (at first 1.27 Å away) moves about 0.65 Å inwards. At a charge of −1, with one unpaired electron and 47% of the atoms' spin on one C, its nearest C (at first 1.27 Å away) moves about 0.6 Å inwards. At a charge of +1, with one unpaired electron and 46% of the atoms' spin on one C, its nearest C (at first 1.27 Å away) moves about 0.65 Å inwards. At a charge of +2, its nearest C (at first 1.27 Å away) moves about 0.6 Å inwards.", "At a charge of +2, DD-RSH-CAM leaves a force of 1.2 eV/Å, net of any in the perfect cell, on an atom, so that state might gain up to some tenths of an eV by relaxing.", "That near the valence-band top, and at so high a charge, (+2/+1) may not lie in the gap at all, given the error of the correction for the cell's size.", "The level (0/−1) lies so near the conduction-band bottom that the charge −1 may not be stable."], "on_the_method": {"known_error": "This sort of defect wasn't checked systematically, but donors' levels deeper than 0.1 eV were 0.4 eV from measured ones on average, and anion vacancies' 0.2 eV."}}, "run_times": {"this_property": ["Our DFT code, r²SCAN DFPT permittivity and Born charges with their ground state (5 atoms, 180 k-points, 9×9×9 k-mesh for the density and further k-points of its own for the field's response): 22 s on 16 vCPUs (AMD EPYC).", "Our DFT code, RPA@r²SCAN dielectric matrix at one q-point with its ground state (5 atoms, 9 k-points, 1,312 empty bands, 150 eV screening cutoff): 35 s on 16 vCPUs (Intel Xeon).", "Our DFT code, DD-RSH-CAM single point (5 atoms, 5×5×5 k-mesh): 26 s on 16 vCPUs (Intel Xeon).", "Our DFT code, DD-RSH-CAM's screened stand-in single point with band energies (5 atoms, 5×5×5 k-mesh, bands at 8 k-points): 52 s on 16 vCPUs (Intel Xeon).", "Our DFT code, r²SCAN single point, 2 runs (5 atoms): 7 s (80 k-points) and 7 s (336 k-points) on 4 vCPUs (AMD EPYC).", "Our DFT code, HSE06 single point with band energies (5 atoms, 5×5×5 k-mesh, bands at 8 k-points): 74 s on 16 vCPUs (Intel Xeon).", "Our DFT code, r²SCAN single point with band energies (5 atoms, 150 k-points, bands at 4 k-points): 7 s on 4 vCPUs (Intel Xeon).", "Our DFT code, r²SCAN DFPT Γ-point phonons, permittivity and Born charges with their ground state (5 atoms, 180 k-points, 9×9×9 k-mesh for the density and further k-points of its own for the field's response): 30 s on 16 vCPUs (AMD EPYC).", "Our DFT code, r²SCAN DFPT Γ-point phonons with their ground state (5 atoms, 750 k-points): 24 s on 16 vCPUs (AMD EPYC).", "pydefect, finite-size charge corrections, 14 runs: 2 to 3 s each on 4 vCPUs (AMD EPYC), summing to 32 s.", "Its runs, timed or not, include those on the perfect crystal, and the semilocal search for the defect's structures."]}}